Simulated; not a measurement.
{"formula": "NiRu4Ga5", "space_group": "P4/mmm", "property": "plasma frequency and Fermi velocity", "method": {"name": "r²SCAN", "program": "The DFT code and BoltzTraP2 26.3.1", "known_error": "In our tests on 28 metals, its plasma frequencies missed the measured ones by 13% in the median and were mostly too high, most of all in the magnets Fe and FeSn, at 1.7 and 2.6 times the measured."}, "notes": ["BoltzTraP2 interpolated the bands from 952 irreducible k-points. The sums over the Fermi surface are at 300 K, without spin–orbit coupling. The plasma frequency is Drude's, unscreened. All electrons are taken to have one mean free path λ, which isn't calculated. Correlations that make electrons heavier are left out."], "values": {"plasma_frequency_eV": 5.65, "rms_fermi_velocity_1e5_m_per_s": 4.57, "resistivity_times_mean_free_path_1e-16_ohm_m2": 8.76, "lowest_plasma_frequency_eV": 4.31, "highest_plasma_frequency_eV": 6.21, "resistivity_times_mean_free_path_along_best_axis_1e-16_ohm_m2": 6.96, "resistivity_times_mean_free_path_along_worst_axis_1e-16_ohm_m2": 18.2}, "structure": {"cell": {"a": 3, "c": 14.666}, "sites": [["Ni", "1a", 0, 0, 0], ["Ru", "2g", 0, 0, 0.1921], ["Ru", "2g", 0, 0, 0.398], ["Ga", "1d", 0.5, 0.5, 0.5], ["Ga", "2h", 0.5, 0.5, 0.0956], ["Ga", "2h", 0.5, 0.5, 0.2962]], "relaxed_in": "r²SCAN", "starting_structure": "a calculated one from the Alexandria database"}, "ground_state": {"method": "r²SCAN", "program": "dft", "energy_above_hull_meV_per_atom": 29, "magnetic_order": "none"}, "notes_on_the_results": {"notes": ["The plasma frequency is 6.21 eV in the ab plane and 4.31 along c, with a root mean square of 5.65. On their own k-mesh, these sums have 0.77 states per eV and atom at the Fermi level.", "The resistivity times λ is 6.96 × 10⁻¹⁶ Ω m² in the ab plane and 18.2 along c, with a harmonic mean of 8.76."]}, "run_times": {"this_property": ["r²SCAN single point with band energies (10 atoms, 324 k-points, bands at 77 k-points): 21 s on 4 vCPUs (AMD EPYC).", "r²SCAN single point with band energies, 6 runs (10 atoms, 324 k-points): from 9 s (bands at 156 k-points) to 21 s (bands at 952 k-points) on 16 vCPUs (AMD EPYC), summing to 91 s.", "BoltzTraP2, band interpolation and Boltzmann transport, 4 runs (10 atoms, 10 bands): from 9 s (77 irreducible k-points) to 17 s (952 irreducible k-points) on 4 vCPUs, summing to 49 s.", "Together these used 29 vCPU-minutes."]}}